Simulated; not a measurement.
{"property": "core-level binding energies and their shifts (XPS)", "surface": "hydroxylated α-Al₂O₃(0001), with 15.3 bridging OH per nm²", "species": "W(NtBu)2(NMe2)2 (bis(tert-butylimido)bis(dimethylamido)tungsten), adsorbed whole. No atom of it is within bonding distance of the surface, and it has no ordinary hydrogen bond.", "structure_from": "r²SCAN+rVV10 in our DFT code relaxed it, after a search with a learned potential. It's the lowest structure found in which the adsorbate stays whole, and its reactions, which may lead lower, weren't searched for. In that functional it lies at -1.08 eV from the clean slab and the free adsorbate.", "series": ["Core levels after adsorption of compounds of W on hydroxylated α-Al₂O₃(0001), with 15.3 bridging OH per nm², changing the ligands", "Core levels after adsorption of W(NtBu)2(NMe2)2 on hydroxylated crystalline oxides, changing the oxide", "Core levels after adsorption of W(NtBu)2(NMe2)2 on the metals, nitrides and oxides that meet in selective deposition, changing the surface", "Core levels after adsorption of W(NtBu)2(NMe2)2 on α-Al₂O₃(0001), changing how the surface is ended"], "slab": "The slab was cut from the bulk crystal, with 4 Al–O₃–Al layers, of which the lowest is held. Each outer Al was replaced by three H. Its back is bare and relaxed. Here its cell has 49 Al, 84 O, 51 H, W, 12 C and 4 N in all, on 1.37 nm², which makes 0.73 of the added species per nm².", "definition": "A binding energy is the energy that takes one electron out of that atom's core shell, with the other electrons relaxed and the nuclei held, as in the main line of an X-ray photoelectron spectrum (XPS). It counts from the clean face's vacuum level, with the substrate's own lines held where they are on the clean face, as spectra are aligned in practice. A measured spectrum counts from the sample's Fermi level, and so lies several eV lower, so it's the distances between the lines here, the substrate's included, that compare with one. A shift is this line less the other, so that a positive one is a higher binding energy. Its initial-state part is the change in the depth of the shell's Kohn–Sham level without a hole, and its final-state part is the rest, which is negative where the hole is better screened. Satellites, multiplets and vibrations are left out.", "method": "Plane-wave PAW DFT in VASP 6.6.1, in r²SCAN, HSE06 and PBEsol, all on that one structure, with a cutoff of 450 eV, real-space projectors, Gaussian smearing of 0.05 eV, the Γ point, and the Coulomb kernel cut off across the vacuum. The PAW files are Al_GW, O, H, W_sv_GW, C and N_GW. Each energy is the difference of two self-consistent total energies, with and without the hole (ΔSCF). The hole is spherical and has no spin, and the rest of the core is frozen. The runs have no spin. The electron leaves the slab. Our own classical correction turns the thin slab, with a hole in every cell, into a thick solid with one hole. It treats the hole as a charge in a layered dielectric (after Komsa and Pasquarello, Phys. Rev. Lett. 110, 095505, 2013), whose permittivity is the slab's own answer to a field in r²SCAN. With a hole the bands' fillings are held, with few or no empty bands, so VASP's warnings of too few bands and of their order are expected. The energy is minimised until a step gains under 3 meV, or for at most 16 steps (twice, if those still gain over 30), in PBEsol from the ground state's orbitals, and then in each other functional from the last one's. That aims at the state which grows out of the ground state, though where the hole pulls an empty level down, electrons can drift into it. Charges are Bader's, from critic2, and count the hole's own. They're only a rough guide to a shift, since a hole makes its atom's basin swell, and the border between two atoms of one element moves easily. So a species' gain of Bader electrons overstates what the hole draws from the slab, most of all where its atom is bonded to the surface. A bond here is a distance within about 0.4 Å of the sum of two covalent radii.", "scale": "The calculation gives only differences, so each functional is made to match one measured line of each element, which no shift depends on: W 4f7/2 at 31.4 eV from the Fermi level in tungsten (as given by the X-Ray Data Booklet), with HSE06 made to match r²SCAN on a smaller cell of it; N 1s at 405.52 eV in NH3 gas (as given by Jana and Herbert, 2023); C 1s at 290.84 eV in CH4 gas (as given by Wang and Chong, 2025); Al 2p3/2 at 72.7 eV from the Fermi level in aluminium (as given by Preobrajenski et al., 2021), with HSE06 made to match r²SCAN on AlCl3 gas instead; O 1s at 539.9 eV in H2O gas (as given by Ozaki et al., 2016). ", "known_errors": "Our lab check was on OH, water and small molecules on oxides, half of them on TiO₂. r²SCAN missed 14 measured shifts between two lines of one element in one sample by 0.30 eV on average, or 11% of their mean size (HSE06 by 0.31 eV and PBEsol by 0.29 eV), and by 1.1 at most, and had the right sign in 14 of the 14 of 0.2 eV or more. It missed 4 distances between lines of unlike elements by 0.34 eV on average, or 0.16% (HSE06 by 0.26 eV and PBEsol by 0.53 eV), and by 0.5 at most. That met our own marks. It had no case like this one, with such a species on this sort of substrate, so these values' errors may be larger. A transition metal's own line in a compound is less sure: r²SCAN missed 6 measured shifts of Ti, Cr, Fe and Co between gases by 0.45 eV on average, or 18% (HSE06 by 0.30 eV). The scale of W and Al is set in a metallic crystal, and carries over to other materials less well. On such scales r²SCAN's binding energies of gases were off from measurements by -0.1 to +0.1 eV for Sn, -1.2 to -0.3 eV for Ti, -1.1 to -0.3 eV for Cr, +0.3 to +0.4 eV for Fe and +0.2 to +0.9 eV for Co (at most 0.3%), and no other element was tested. A distance between such a line and another element's has that error too, and shifts between like compounds should be surer. On the molecules by which we chose the PAW files, r²SCAN's shifts differed on average from those of all-electron PySCF, whose whole core relaxes, by 0.07 eV for W (1%; 4 molecules; 0.03 eV in the final-state part alone), 0.04 eV for N (1%; 8 molecules; 0.02 eV in the final-state part alone), 0.05 eV for C (1%; 10 molecules; 0.03 eV in the final-state part alone), 0.15 eV for Al (6%; 6 molecules; 0.09 eV in the final-state part alone) and 0.03 eV for O (2%; 8 molecules; 0.05 eV in the final-state part alone). In tests on a few insulators and semiconductors, a line moved by 0.03 eV on average and 0.16 at most with the holes twice as far apart, at the same coverage (21 holes, in PBEsol); by 0.03 eV on average and 0.10 at most with a thicker slab (9 holes, in PBEsol); by 0.01 eV on average and 0.08 at most with a finer k-mesh (15 holes, in PBEsol); by 0.03 eV on average and 0.13 at most with a cutoff of 600 eV and exact projectors (9 holes, in r²SCAN). Between our thin slabs of one compound, the distance of the substrate's own lines from each other varies by up to about 0.4 eV (0.7 in SrTiO₃). No shift of a surface species from a free molecule was checked against measurements, and such a one also has the error of the face's vacuum level. The lines are for this coverage, and include the field of the species in the other cells. In three PBEsol tests outside metals, a quarter of the coverage moved a line by 0.14 to 0.37 eV, or 14 to 27% of the species' change to the vacuum level. A line also depends on its structure: bonds 0.02 Å shorter moved one molecule's Hf 4f by 0.22 eV.", "substrate": {"about": "Its own lines are of a hole on one atom near the clean slab's middle, which is only 4 Å under its outermost atoms, moved by their initial-state shifts to the mean of that element's atoms there.", "binding_energy_eV": {"Al 2p3/2": {"r²SCAN": 77.52, "HSE06": 77.42, "PBEsol": 77.28}, "O 1s": {"r²SCAN": 534.24, "HSE06": 534.16, "PBEsol": 534.34}}, "standard_deviation_of_those_atoms'_levels_in_r²SCAN_eV": {"Al": 0.13, "O": 0.04}, "electronic_permittivity_in_the_slab's_middle_in_r²SCAN": 3.1, "change_of_the_vacuum_level_from_the_clean_face's_in_r²SCAN_eV": -0.07}, "lines": [{"line": "W 4f7/2", "atom": "W1", "which_is": "W in W(NtBu)2(NMe2)2 (which has no bond to the surface), bonded to 4 N", "atoms_like_it_with_itself": 1, "bond_lengths_ang": {"N": [1.77, 1.77, 1.96, 1.97]}, "height_over_the_clean_face's_outermost_heavy_atom_ang": 4.6, "binding_energy_eV": {"r²SCAN": 37.55, "HSE06": 37.72, "PBEsol": 37.23}, "shifts": [{"from": "free W(NtBu)2(NMe2)2's W bonded to 4 N", "eV": {"r²SCAN": -0.59, "HSE06": -0.6, "PBEsol": -0.63}, "initial-state_part_in_r²SCAN_eV": 0.03, "final-state_part_in_r²SCAN_eV": -0.62}], "in_r²SCAN": {"bader_charge_without_and_with_the_hole_e": [2.42, 2.15], "species'_gain_of_bader_electrons_with_the_hole": 0.06, "correction_for_the_hole's_images_already_included_eV": 2.82}}, {"line": "N 1s", "atom": "N2", "which_is": "N in W(NtBu)2(NMe2)2 (which has no bond to the surface), bonded to 2 C and W", "atoms_like_it_with_itself": 2, "bond_lengths_ang": {"C": [1.46, 1.46], "W": [1.97]}, "height_over_the_clean_face's_outermost_heavy_atom_ang": 3.5, "binding_energy_eV": {"r²SCAN": 402.63, "HSE06": 402.68, "PBEsol": 402.76}, "shifts": [{"from": "free W(NtBu)2(NMe2)2's N bonded to 2 C and W", "eV": {"r²SCAN": -0.69, "HSE06": -0.71, "PBEsol": -0.73}, "initial-state_part_in_r²SCAN_eV": 0.02, "final-state_part_in_r²SCAN_eV": -0.71}], "in_r²SCAN": {"bader_charge_without_and_with_the_hole_e": [-1.25, -1.18], "species'_gain_of_bader_electrons_with_the_hole": 0.06, "range_of_the_like_atoms'_initial-state_shifts_from_this_one_eV": [0.0, 0.13], "correction_for_the_hole's_images_already_included_eV": 2.77}}, {"line": "C 1s", "atom": "C3", "which_is": "C in W(NtBu)2(NMe2)2 (which has no bond to the surface), bonded to 3 H and N", "atoms_like_it_with_itself": 4, "bond_lengths_ang": {"H": [1.09, 1.1, 1.1], "N": [1.46]}, "height_over_the_clean_face's_outermost_heavy_atom_ang": 3.2, "binding_energy_eV": {"r²SCAN": 289.98, "HSE06": 290.0, "PBEsol": 289.9}, "shifts": [{"from": "free W(NtBu)2(NMe2)2's C bonded to 3 H and N", "eV": {"r²SCAN": -0.89, "HSE06": -0.89, "PBEsol": -0.94}, "initial-state_part_in_r²SCAN_eV": -0.09, "final-state_part_in_r²SCAN_eV": -0.8}], "in_r²SCAN": {"bader_charge_without_and_with_the_hole_e": [0.32, -0.75], "species'_gain_of_bader_electrons_with_the_hole": 0.06, "range_of_the_like_atoms'_initial-state_shifts_from_this_one_eV": [-0.04, 0.18], "correction_for_the_hole's_images_already_included_eV": 2.73}}, {"line": "N 1s", "atom": "N4", "which_is": "N in W(NtBu)2(NMe2)2 (which has no bond to the surface), bonded to C and W", "atoms_like_it_with_itself": 2, "bond_lengths_ang": {"C": [1.44], "W": [1.77]}, "height_over_the_clean_face's_outermost_heavy_atom_ang": 4.3, "binding_energy_eV": {"r²SCAN": 401.44, "HSE06": 401.53, "PBEsol": 401.61}, "shifts": [{"from": "free W(NtBu)2(NMe2)2's N bonded to C and W", "eV": {"r²SCAN": -0.62, "HSE06": -0.61, "PBEsol": -0.66}, "initial-state_part_in_r²SCAN_eV": 0.01, "final-state_part_in_r²SCAN_eV": -0.63}], "in_r²SCAN": {"bader_charge_without_and_with_the_hole_e": [-1.25, -1.13], "species'_gain_of_bader_electrons_with_the_hole": 0.06, "correction_for_the_hole's_images_already_included_eV": 2.81}}, {"line": "C 1s", "atom": "C5", "which_is": "C in W(NtBu)2(NMe2)2 (which has no bond to the surface), bonded to N and 3 C", "atoms_like_it_with_itself": 2, "bond_lengths_ang": {"N": [1.44], "C": [1.53, 1.53, 1.54]}, "height_over_the_clean_face's_outermost_heavy_atom_ang": 3.9, "binding_energy_eV": {"r²SCAN": 290.35, "HSE06": 290.44, "PBEsol": 290.42}, "shifts": [{"from": "free W(NtBu)2(NMe2)2's C bonded to N and 3 C", "eV": {"r²SCAN": -0.64, "HSE06": -0.65, "PBEsol": -0.68}, "initial-state_part_in_r²SCAN_eV": 0.01, "final-state_part_in_r²SCAN_eV": -0.65}], "in_r²SCAN": {"bader_charge_without_and_with_the_hole_e": [0.48, -0.66], "species'_gain_of_bader_electrons_with_the_hole": 0.06, "correction_for_the_hole's_images_already_included_eV": 2.78}}, {"line": "C 1s", "atom": "C6", "which_is": "C in W(NtBu)2(NMe2)2 (which has no bond to the surface), bonded to 3 H and C", "atoms_like_it_with_itself": 6, "bond_lengths_ang": {"H": [1.09, 1.09, 1.1], "C": [1.54]}, "height_over_the_clean_face's_outermost_heavy_atom_ang": 3.2, "binding_energy_eV": {"r²SCAN": 289.09, "HSE06": 289.12, "PBEsol": 289.09}, "shifts": [{"from": "free W(NtBu)2(NMe2)2's C bonded to 3 H and C", "eV": {"r²SCAN": -0.76, "HSE06": -0.76, "PBEsol": -0.8}, "initial-state_part_in_r²SCAN_eV": 0.01, "final-state_part_in_r²SCAN_eV": -0.77}], "in_r²SCAN": {"bader_charge_without_and_with_the_hole_e": [-0.02, -1.08], "species'_gain_of_bader_electrons_with_the_hole": 0.06, "range_of_the_like_atoms'_initial-state_shifts_from_this_one_eV": [-0.15, 0.02], "correction_for_the_hole's_images_already_included_eV": 2.73}}], "agreement_of_the_functionals": {"shifts_whose_sign_they_agree_on": 6, "shifts_whose_sign_they_disagree_on": 0, "their_mean_span": "0.05 eV, or 7% of the shifts' mean size"}, "structure": {"about": "In Å, with z along the outward normal. The atoms with lines are numbered, and the rest of the species and the slab's nearest atoms follow.", "cell_ang": [[12.576, 0.0, 0.0], [-6.288, 10.891, 0.0], [0.0, 0.0, 25.0]], "atoms": ["W1 0.00 0.00 0.00", "N2 -1.52 0.52 -1.13", "C3 -1.84 1.92 -1.41", "N4 1.30 1.16 -0.32", "C5 2.53 1.82 -0.65", "C6 -0.07 -3.83 -1.39", "C 0.94 -2.96 -0.64", "C 2.16 -2.68 -1.53", "C 1.37 -3.66 0.65", "N 0.30 -1.72 -0.31", "H -0.41 -3.35 -2.31", "H -0.95 -4.02 -0.77", "H 0.38 -4.80 -1.64", "H 2.92 -2.16 -0.95", "H 2.59 -3.62 -1.90", "H 1.88 -2.05 -2.37", "H 0.50 -3.87 1.28", "H 2.06 -3.03 1.21", "H 1.87 -4.61 0.42", "C 3.38 0.92 -1.56", "C 3.30 2.12 0.64", "C 2.19 3.14 -1.36", "H 3.72 0.05 -1.01", "H 2.79 0.57 -2.41", "H 4.25 1.47 -1.95", "H 2.71 2.76 1.30", "H 3.51 1.19 1.18", "H 4.24 2.62 0.42", "H 1.59 2.97 -2.26", "H 3.10 3.67 -1.63", "H 1.60 3.78 -0.69", "C -2.65 -0.36 -1.42", "H -2.63 2.29 -0.74", "H -0.96 2.54 -1.28", "H -2.20 2.01 -2.44", "H -3.48 -0.20 -0.72", "H -2.33 -1.40 -1.35", "H -3.02 -0.16 -2.43", "C -0.96 -0.92 2.72", "N -0.43 0.16 1.91", "C -0.21 1.35 2.69", "H -1.09 -1.82 2.12", "H -1.93 -0.65 3.15", "H -0.28 -1.16 3.55", "H 0.21 2.15 2.08", "H 0.49 1.15 3.52", "H -1.15 1.71 3.14", "H 2.87 2.29 -3.75", "H 1.29 -3.54 -3.78", "H 0.12 -5.41 -3.74", "H -2.10 1.57 -4.60", "H 2.39 0.01 -4.58", "H -3.17 -2.00 -3.78", "H 3.74 -2.37 -3.74", "H -1.65 3.90 -3.74", "H 3.98 4.23 -3.77", "H -4.09 2.69 -3.77", "H -1.21 -3.10 -4.57", "O -2.86 0.96 -4.60", "O 0.91 -3.26 -4.61", "O 1.63 -0.61 -4.58", "H -0.77 -0.76 -3.71", "H 0.34 1.14 -3.73", "H 4.87 -0.42 -3.76", "O 2.68 2.06 -4.66", "O 0.73 4.06 -4.58", "O -3.58 -1.70 -4.59", "O -1.82 3.62 -4.64", "O -1.96 -3.71 -4.58", "H -5.27 0.80 -3.73", "H 1.49 4.67 -4.56"]}, "run_times": ["the ground state of a slab in VASP, in PBEsol and then r²SCAN and then HSE06, with its answer to a field (201 atoms): 2,767 s on 16 vCPUs (AMD EPYC).", "a core hole of a slab in VASP, in PBEsol and then r²SCAN and then HSE06, 6 runs (201 atoms): 1,337 to 1,802 s each on 16 vCPUs (AMD EPYC, Intel Xeon)."]}